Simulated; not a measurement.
{"formula": "Cu9Fe9S16", "space_group": "P-42m", "property": "electric field gradients and quadrupole couplings", "method": {"name": "r²SCAN", "program": "dft", "known_error": "In our tests on 74 crystals, none a known magnet or with a U, 83 quadrupole couplings lay typically 10% from the measured ones, but small ones can be far off, and in four salts with nearly degenerate d orbitals Fe's Mössbauer splittings were mostly 1.6 to 3 times too large."}, "notes": ["The gradients are for atoms at rest. Vzz is the tensor's principal value of largest size. A coupling is the size of eQVzz/h, for the isotope's tabulated quadrupole moment Q (Stone, IAEA, INDC(NDS)-0833, 2021). A site's number counts its element's sites in the structure's order.", "The remaining notes are on the crystal's structure and ground state.", "In square sheets of Fe in tetrahedra, r²SCAN gives moments that are too large, and often a gap. Real crystals with such sheets are mostly metals, with smaller moments or, as in FeSe and LiFeAs, no magnetic order.", "r²SCAN can give a metal moments that are too large, or that the real one lacks, and can choose the wrong order."], "caution": "Some of these results are doubtful; see the notes after them.", "structure": {"cell": {"a": 10.511, "c": 5.37}, "sites": [["Cu", "1a", 0, 0, 0], ["Cu", "4j", 0.2428, 0.5, 0.5], ["Cu", "4n", 0.2516, 0.2516, 0.0109], ["Fe", "1b", 0.5, 0.5, 0.5], ["Fe", "1c", 0, 0, 0.5], ["Fe", "1d", 0.5, 0.5, 0], ["Fe", "2e", 0.5, 0, 0], ["Fe", "4k", 0.2581, 0, 0.5], ["S", "4n", 0.1272, 0.1272, 0.7434], ["S", "4n", 0.3754, 0.3754, 0.7486], ["S", "8o", 0.1232, 0.3752, 0.2436]], "relaxed_in": "r²SCAN", "starting_structure": "a measured one from the Crystallography Open Database"}, "values": {"sites": {"Cu1": {"Vzz_1e21_V_per_m2": -1.12, "asymmetry": 0.53, "Vzz_axis": "along c", "isotope": "63Cu", "quadrupole_coupling_size_MHz": 5.97, "highest_NQR_line_MHz": 3.12}, "Cu2": {"Vzz_1e21_V_per_m2": 3.24, "asymmetry": 0.48, "isotope": "63Cu", "quadrupole_coupling_size_MHz": 17.2, "highest_NQR_line_MHz": 8.94}, "Cu3": {"Vzz_1e21_V_per_m2": -2.59, "asymmetry": 0.58, "Vzz_axis": "at right angles to c", "isotope": "63Cu", "quadrupole_coupling_size_MHz": 13.8, "highest_NQR_line_MHz": 7.26}, "Fe1": {"Vzz_1e21_V_per_m2": -1.2, "asymmetry": 0.08}, "Fe2": {"Vzz_1e21_V_per_m2": 1.14, "asymmetry": 0.97}, "Fe3": {"Vzz_1e21_V_per_m2": -12.6, "asymmetry": 0.49}, "Fe4": {"Vzz_1e21_V_per_m2": 1.22, "asymmetry": 0.7}, "Fe5": {"Vzz_1e21_V_per_m2": 6.88, "asymmetry": 0.88}, "S1": {"Vzz_1e21_V_per_m2": 2.2, "asymmetry": 0.84, "isotope": "33S", "quadrupole_coupling_size_MHz": 3.69, "highest_NQR_line_MHz": 2.05}, "S2": {"Vzz_1e21_V_per_m2": 2.26, "asymmetry": 0.28, "isotope": "33S", "quadrupole_coupling_size_MHz": 3.79, "highest_NQR_line_MHz": 1.92}, "S3": {"Vzz_1e21_V_per_m2": 0.62, "asymmetry": 0.8, "isotope": "33S", "quadrupole_coupling_size_MHz": 1.04, "highest_NQR_line_MHz": 0.575}}}, "ground_state": {"method": "r²SCAN", "program": "dft", "energy_above_hull_meV_per_atom": 32, "magnetic_order": "ferrimagnetic", "kind_of_order_is_decided_in_this_method": false}, "notes_on_the_results": {"notes": ["By Löwdin's projections, Cu1's d orbitals hold 9.76 electrons, and dxy + dx²−y² − (dxz + dyz)/2 − dz² is +0.01, with z along the axis of Vzz; Cu2's d orbitals hold 9.74 electrons, and dxy + dx²−y² − (dxz + dyz)/2 − dz² is +0.03, with z along the axis of Vzz; Cu3's d orbitals hold 9.74 electrons, and dxy + dx²−y² − (dxz + dyz)/2 − dz² is +0.01, with z along the axis of Vzz. These counts move charge from anions to cations, so they compare only between sites with like neighbours, and to about 0.03 electron. A positive imbalance makes Vzz more positive, but uneven p orbitals, which aren't counted, often outweigh it.", "At Fe1, Fe2, Fe3, Fe4, Fe5, S1, S2 and S3, a coarser mesh of k-points may change the gradient by up to a quarter, or by 0.04 × 10²¹ V/m² where it is small.", "The gradients are those of the magnetic state, whose order, uneven filling of the orbitals or slight distortion can give a site a gradient or an asymmetry that the structure's symmetry forbids. Where it makes a site's atoms differ, the largest is given. Vzz runs from +3.04 to +3.24 at Cu2, from +0.75 to +1.22 at Fe4, from +6.02 to +6.88 at Fe5 and from −0.50 to +0.62 at S3. An NQR line leaves out the hyperfine field of that order, which would split it.", "Where the asymmetry is near 1, Vzz's sign and axis say little.", "The remaining notes are on the crystal's structure and ground state.", "The magnetic order is undecided, since the lowest states are too close to rank with confidence.", "In its magnetic order, a distortion strains the crystal by up to 0.6% and shifts atoms by up to 0.03 Å, which is averaged out in the structure that is given."]}, "run_times": {"this_property": ["r²SCAN single point with electric field gradients, 2 runs (34 atoms, spin-polarised): 4.3 min (90 k-points) and 10 min (200 k-points) on 16 vCPUs (AMD EPYC).", "r²SCAN single point (34 atoms, 160 k-points, spin-polarised): 8.4 min on 16 vCPUs (AMD EPYC).", "Together these used 6.1 vCPU-hours."]}}